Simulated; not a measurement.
{"formula": "In3GaP4", "space_group": "P-43m", "property": "Pockels effect", "method": {"name": "r²SCAN perturbation theory for χ⁽²⁾, the Raman tensors, the Born charges and the vibrations at Γ, in a clamped cell at 0 K and at low optical frequency", "program": "The DFT code, with our own scripts for combining those by Veithen, Gonze and Ghosez's formula", "known_error": "In our tests on three crystals whose gaps in r²SCAN are under 1.5 eV, CdSe's r was 0.9 times the measured one, GaAs's 1.4 times, and CuCl's had the wrong sign."}, "notes": ["r is in Voigt's notation, with x, y and z along a, b and c. Symmetry gives the entries that aren't listed, and all change sign in the inverted crystal.", "Each largest value is over all polarisations of the light and directions of the field. The field's sense, which isn't given, is the one that makes r positive, and its parts' signs follow that.", "A field E changes the refractive index n by −n³rE/2.", "A direction in square brackets is a lattice vector's.", "The remaining notes are on the crystal's structure and ground state.", "The gap in r²SCAN is typically 20 to 30% too narrow, by our tests."], "values": {"largest_r_pm_per_V": 2.46, "largest_n3r_pm_per_V": 74.7, "largest_n3r_over_the_permittivity_along_the_field_pm_per_V": 5.95, "of_the_largest_r": {"light_polarised": "along [111]", "field": "along [111]", "electrons_part_pm_per_V": 3.27, "ions_part_pm_per_V": -0.8, "clamped_permittivity_along_the_field": 12.5, "vibrations_that_give_most": [{"frequency_cm-1": 308, "part_pm_per_V": -0.8, "kinetic_energy": "79% on P and 17% on In"}]}, "r_pm_per_V": {"r41": -2.13}, "electrons_parts_pm_per_V": {"r41": -2.83}, "ions_parts_pm_per_V": {"r41": 0.69}, "refractive_index": 3.118}, "structure": {"cell": {"a": 5.792}, "sites": [["In", "3c", 0, 0.5, 0.5], ["Ga", "1a", 0, 0, 0], ["P", "4e", 0.2388, 0.2388, 0.2388]], "relaxed_in": "r²SCAN", "starting_structure": "a calculated one from the Alexandria database"}, "ground_state": {"method": "r²SCAN", "program": "dft", "energy_above_hull_meV_per_atom": 19, "magnetic_order": "none"}, "notes_on_the_results": {"notes": ["The electrons' response keeps r²SCAN's own gap, which is about 1.2 eV on its k-mesh, though a mesh can miss the band edges. The cell is clamped, as above its acoustic resonances, so the part that a piezoelectric strain adds is left out.", "The product n³r is largest for about the same light and field as r.", "The ratio of n³r to the clamped permittivity along the field is largest for about the same light and field as r."]}, "run_times": {"this_property": ["r²SCAN DFPT Raman tensors and χ⁽²⁾ with their ground state (8 atoms, 4×4×4 k-mesh, 9×9×9 k-mesh for the density and further k-points of its own for the field's response): 2.5 min on 16 vCPUs (AMD EPYC).", "r²SCAN DFPT Γ-point phonons, permittivity and Born charges with their ground state (8 atoms, 108 k-points, 500-point k-mesh for the density and further k-points of its own for the field's response): 28 s on 16 vCPUs (AMD EPYC).", "Together these used 47 vCPU-minutes."]}}